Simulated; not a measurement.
{"material": "amorphous SiO₂/largely crystalline HfO₂ with an oxide layer of 50% La and 50% Th", "family": "dipole layers between amorphous silica and largely crystalline hafnia", "design": {"dopant": "Th", "codopant": "La", "share": 50}, "added_cations_1e14_per_cm2": {"La": 3.63, "Th": 3.63}, "method": "Learned potentials made this structure. NEP89 quenched the two films, and PET-MAD relaxed them, and then, with every mass set to 25 u, melted the middle of the stack at 5000 K, held it at 3200 K for 4.5 ps, cooled it to 1400 K in 9 ps and then to 100 K, and relaxed it. r²SCAN at 500 eV (PAW, Γ point, dipole correction) then relaxed it for up to 12 steps, towards 0.12 eV/Å. Atoms tagged 0 stayed where the potentials put them, and those tagged 2 moved as one body. The undoped stacks' and crystalline oxides' values were calculated beforehand in the DFT code, with the same PAW files. A threshold shift is the vacuum step of a blank, which is the same stack with a layer of HfO₂, less this stack's.", "check_against_measurements": "This method missed its check: for six elements, differences between mean shifts were 0.32 V off, where 0.25 was allowed and predicting no change gives 0.44. That supports a large change's direction, and not its size. The other quantities are unchecked. No measured shift was compared for Th.", "limits": "There is no silicon channel, gate metal or fixed charge, and the layer was put at the interface by hand. The potentials have no explicit long-range electrostatics. PET-MAD's energies favour large dipoles more than r²SCAN's do, so it probably exaggerates differences between layers. The slab's free faces can set its gap. The melt's height is fixed by an assumed volume for each oxide, which the added thickness mostly repeats.", "note": "This is one small glass. Its step scatters from glass to glass by 0.6 to 1.2 V, depending on the layer, so only the mean of many is a prediction. A state's shares are as the DFT code divides it among the atoms, and another division would give other shares.", "zero_of_the_shifts": "The blank only adds HfO₂ to HfO₂, which should shift nothing, yet its vacuum step lies 0.26 ± 0.05 V from that of the stack with no layer, for an unknown cause. So the zero of these shifts is unsure by about that much, and those from the blank were mostly more negative than the measured ones.", "threshold_shift_of_all_cells_V": {"mean": -0.472, "standard_error": 0.069, "cells": 128, "mean_from_the_stack_with_no_layer": -0.207}, "r2SCAN": {"vacuum_step_hafnia_less_silica_eV": -1.326, "slab_gap_eV": 4.273, "highest_filled_state_shares": {"Si": 0.01, "O": 0.92, "Hf": 0.02, "La": 0.03, "Th": 0.03}, "lowest_empty_state_shares": {"Si": 0.0, "O": 0.39, "Hf": 0.61, "La": 0.0, "Th": 0.0}, "threshold_shift_V": -0.515, "largest_force_left_eV_per_angstrom": 0.061, "dopants": {"La": {"effective_coordination_number": 5.01, "oxygen_bond_angstrom": 2.413, "share_of_its_oxygens_on_Si": 0.76, "share_of_its_oxygens_on_Hf": 0.18}, "Th": {"effective_coordination_number": 6.56, "oxygen_bond_angstrom": 2.4, "share_of_its_oxygens_on_Si": 0.39, "share_of_its_oxygens_on_Hf": 0.61}}, "Si_O_Si_bridges": 41, "oxygens_on_one_Si": 14, "O_O_bonds": 0}, "structure_from_the_learned_potentials": {"cell_angstrom": [10.5, 10.5, 30.0], "elements": "Si O O O O Si Si O O O Si O Si O O Si Si O Si Si O O O O O O O Si O O Si O O O O O O O Si O Si Si O O Si O Si O O O O Si O O O O Si O O O Si O O Si O O Si O O Si Si Si O O O O Hf O O Hf Hf O O O O O Hf O O O O O Hf O O O Hf O O O O O O Hf O O Hf Hf Hf O O O O O Hf O O Hf Hf Hf O O Hf O O Hf O O O O Hf Hf O O Hf O Hf O Hf Hf O Hf Hf O O O La Th O O O O O La Th O La O La Th O O O O O Th", "tags": "1111101001001000110101010100110100111100100110101001001000011110010110111121112112111211121211222122111121221212211111122222212121221122221222221111111111111111111111", "positions_angstrom": [[3.741, 7.793, 14.513], [1.947, 4.676, 14.917], [9.292, 9.501, 14.848], [10.385, 0.535, 16.572], [9.706, 5.796, 10.898], [1.683, 9.349, 6.046], [9.208, 6.803, 9.732], [3.358, 4.165, 8.642], [4.925, 0.256, 5.804], [8.383, 7.278, 13.316], [9.61, 0.079, 6.231], [5.833, 0.377, 8.271], [3.819, 1.554, 11.558], [0.012, 7.313, 8.923], [5.95, 8.423, 5.474], [5.747, 9.278, 8.541], [7.638, 2.323, 10.06], [2.502, 0.7, 12.015], [7.364, 8.308, 6.319], [7.305, 4.288, 11.462], [2.105, 6.207, 7.89], [0.52, 4.374, 12.657], [8.967, 1.576, 6.053], [0.305, 2.694, 20.749], [4.511, 8.769, 7.595], [5.618, 9.144, 10.103], [7.072, 8.589, 7.902], [4.584, 9.181, 6.001], [7.333, 0.798, 10.656], [0.573, 9.569, 12.348], [1.116, 0.447, 8.351], [7.026, 5.953, 11.471], [8.209, 4.13, 6.743], [3.106, 8.949, 5.323], [2.157, 0.099, 18.955], [4.056, 2.66, 12.678], [5.097, 0.505, 11.896], [6.827, 8.955, 12.21], [8.014, 2.541, 6.975], [8.266, 6.064, 8.643], [7.65, 7.506, 11.938], [0.682, 6.831, 7.518], [0.907, 7.991, 6.44], [8.096, 9.576, 17.073], [6.302, 10.132, 11.211], [1.533, 2.036, 8.336], [8.865, 0.081, 16.015], [8.243, 2.182, 8.547], [1.473, 4.854, 10.129], [2.145, 10.183, 7.358], [6.48, 2.259, 6.567], [1.69, 9.959, 11.304], [10.131, 0.107, 7.788], [10.202, 5.732, 6.862], [5.45, 3.089, 15.168], [7.892, 6.78, 6.149], [8.597, 5.654, 7.093], [3.987, 2.076, 7.376], [8.492, 9.428, 5.911], [8.613, 3.316, 10.977], [0.449, 4.423, 14.285], [3.535, 6.409, 10.274], [6.382, 3.416, 10.32], [5.31, 1.259, 7.008], [0.48, 10.253, 5.352], [3.619, 1.936, 9.998], [3.064, 2.584, 8.574], [1.184, 10.397, 9.848], [1.509, 6.667, 11.963], [2.675, 5.5, 9.209], [2.962, 7.259, 11.573], [0.666, 5.385, 11.426], [1.985, 5.447, 19.089], [3.871, 7.096, 12.946], [1.998, 9.271, 22.863], [0.036, 7.71, 17.003], [7.203, 9.682, 18.963], [3.516, 4.401, 17.186], [8.996, 9.271, 22.862], [5.753, 5.727, 16.758], [2.047, 6.812, 20.542], [3.748, 8.945, 24.676], [2.489, 7.98, 18.608], [3.777, 5.374, 20.961], [0.254, 0.167, 20.948], [1.993, 1.299, 22.662], [0.212, 4.163, 19.284], [0.3, 5.419, 21.032], [2.164, 7.957, 14.933], [5.497, 4.02, 22.862], [9.08, 5.492, 19.089], [8.998, 4.023, 22.865], [5.366, 6.712, 20.568], [6.848, 7.259, 17.038], [3.746, 1.252, 24.616], [0.246, 6.504, 24.626], [3.748, 10.384, 23.145], [8.476, 8.288, 19.592], [7.247, 6.503, 24.621], [1.998, 4.023, 22.86], [0.382, 7.899, 20.41], [5.366, 0.273, 18.887], [3.759, 0.124, 21.026], [5.508, 1.594, 20.525], [0.25, 3.693, 24.675], [7.207, 5.676, 20.908], [5.497, 7.799, 24.252], [0.246, 10.386, 23.146], [7.342, 4.15, 19.264], [7.246, 3.693, 24.677], [1.973, 2.815, 18.827], [0.246, 8.947, 24.675], [8.995, 1.299, 22.665], [9.01, 3.0, 18.997], [3.748, 4.077, 19.215], [8.914, 0.371, 19.019], [7.272, 2.715, 20.819], [9.037, 1.592, 20.568], [9.154, 6.744, 20.589], [8.996, 7.799, 24.252], [8.998, 6.55, 22.668], [3.748, 6.503, 24.624], [5.496, 2.548, 24.251], [5.494, 1.298, 22.665], [0.246, 1.253, 24.618], [1.96, 1.462, 20.511], [7.245, 8.944, 24.676], [9.873, 5.48, 14.898], [5.495, 6.546, 22.668], [5.68, 8.318, 19.418], [8.997, 2.548, 24.251], [1.996, 7.8, 24.255], [3.681, 2.617, 20.712], [5.53, 3.062, 19.079], [0.247, 5.138, 23.152], [5.498, 9.27, 22.859], [3.748, 5.137, 23.15], [7.248, 1.252, 24.622], [3.834, 9.387, 19.436], [7.248, 5.135, 23.15], [1.996, 6.55, 22.671], [1.997, 2.548, 24.247], [7.248, 10.386, 23.148], [3.747, 3.694, 24.675], [7.161, 0.123, 20.91], [6.734, 5.62, 15.0], [1.09, 10.028, 14.473], [1.851, 6.295, 16.786], [3.692, 7.95, 20.906], [7.154, 4.333, 17.274], [2.824, 8.789, 11.124], [4.182, 6.57, 15.54], [7.804, 1.182, 15.5], [7.956, 3.507, 15.202], [1.777, 2.688, 16.45], [0.519, 4.415, 17.265], [5.049, 0.966, 14.579], [6.946, 3.814, 12.95], [4.827, 4.609, 13.689], [8.522, 7.351, 15.528], [0.037, 2.939, 14.823], [8.435, 7.941, 10.56], [5.333, 5.587, 18.898], [2.816, 1.13, 15.341], [4.521, 9.169, 14.584], [0.147, 9.388, 18.663]]}, "structure_after_r2SCAN": {"cell_angstrom": [10.5, 10.5, 30.0], "elements": "Si O O O O Si Si O O O Si O Si O O Si Si O Si Si O O O O O O O Si O O Si O O O O O O O Si O Si Si O O Si O Si O O O O Si O O O O Si O O O Si O O Si O O Si O O Si Si Si O O O O Hf O O Hf Hf O O O O O Hf O O O O O Hf O O O Hf O O O O O O Hf O O Hf Hf Hf O O O O O Hf O O Hf Hf Hf O O Hf O O Hf O O O O Hf Hf O O Hf O Hf O Hf Hf O Hf Hf O O O La Th O O O O O La Th O La O La Th O O O O O Th", "tags": "1111101001001000110101010100110100111100100110101001001000011110010110111121112112111211121211222122111121221212211111122222212121221122221222221111111111111111111111", "positions_angstrom": [[3.697, 7.801, 14.491], [1.851, 4.657, 14.855], [9.092, 9.465, 14.759], [10.169, 0.468, 16.51], [9.685, 5.79, 10.882], [1.683, 9.349, 6.046], [9.201, 6.81, 9.726], [3.358, 4.165, 8.642], [4.925, 0.256, 5.804], [8.336, 7.214, 13.265], [9.61, 0.079, 6.231], [5.833, 0.377, 8.271], [3.783, 1.53, 11.541], [0.012, 7.313, 8.923], [5.95, 8.423, 5.474], [5.747, 9.278, 8.541], [7.62, 2.307, 10.053], [2.478, 0.669, 12.009], [7.364, 8.308, 6.319], [7.248, 4.269, 11.423], [2.105, 6.207, 7.89], [0.474, 4.325, 12.598], [8.967, 1.576, 6.053], [0.16, 2.676, 20.673], [4.511, 8.769, 7.595], [5.587, 9.147, 10.098], [7.072, 8.589, 7.902], [4.584, 9.181, 6.001], [7.314, 0.786, 10.659], [0.527, 9.536, 12.313], [1.116, 0.447, 8.351], [6.977, 5.933, 11.411], [8.209, 4.13, 6.743], [3.106, 8.949, 5.323], [1.988, 0.079, 18.87], [3.978, 2.674, 12.626], [5.07, 0.501, 11.897], [6.792, 8.934, 12.195], [8.014, 2.541, 6.975], [8.266, 6.064, 8.643], [7.602, 7.482, 11.902], [0.682, 6.831, 7.518], [0.907, 7.991, 6.44], [7.884, 9.544, 16.982], [6.275, 10.126, 11.214], [1.533, 2.036, 8.336], [8.661, 0.034, 15.924], [8.243, 2.182, 8.547], [1.46, 4.846, 10.106], [2.145, 10.183, 7.358], [6.48, 2.259, 6.567], [1.658, 9.942, 11.293], [10.131, 0.107, 7.788], [10.202, 5.732, 6.862], [5.295, 3.124, 15.146], [7.892, 6.78, 6.149], [8.597, 5.654, 7.093], [3.987, 2.076, 7.376], [8.492, 9.428, 5.911], [8.572, 3.306, 10.982], [0.358, 4.374, 14.22], [3.534, 6.393, 10.282], [6.354, 3.393, 10.269], [5.31, 1.259, 7.008], [0.48, 10.253, 5.352], [3.614, 1.906, 9.979], [3.064, 2.584, 8.574], [1.167, 10.392, 9.839], [1.492, 6.636, 11.954], [2.675, 5.5, 9.209], [2.93, 7.256, 11.557], [0.641, 5.367, 11.398], [1.843, 5.429, 19.009], [3.843, 7.118, 12.926], [1.847, 9.264, 22.773], [-0.096, 7.703, 16.889], [7.034, 9.639, 18.877], [3.389, 4.385, 17.126], [8.846, 9.264, 22.771], [5.612, 5.654, 16.704], [1.89, 6.797, 20.453], [3.598, 8.938, 24.586], [2.342, 7.955, 18.482], [3.628, 5.363, 20.885], [0.103, 0.15, 20.863], [1.843, 1.291, 22.571], [0.074, 4.135, 19.202], [0.152, 5.399, 20.947], [2.119, 7.998, 14.883], [5.346, 4.012, 22.771], [8.941, 5.462, 19.002], [8.847, 4.016, 22.775], [5.213, 6.695, 20.483], [6.692, 7.194, 17.004], [3.596, 1.245, 24.526], [0.096, 6.497, 24.536], [3.598, 10.377, 23.055], [8.316, 8.258, 19.504], [7.097, 6.496, 24.531], [1.848, 4.016, 22.77], [0.224, 7.868, 20.281], [5.206, 0.252, 18.788], [3.613, 0.104, 20.931], [5.356, 1.566, 20.431], [0.099, 3.686, 24.585], [7.059, 5.653, 20.825], [5.346, 7.792, 24.161], [0.096, 10.379, 23.056], [7.207, 4.116, 19.195], [7.095, 3.686, 24.587], [1.836, 2.797, 18.767], [0.096, 8.94, 24.584], [8.844, 1.292, 22.575], [8.874, 2.969, 18.923], [3.602, 4.064, 19.16], [8.752, 0.333, 18.938], [7.124, 2.69, 20.736], [8.887, 1.562, 20.478], [9.0, 6.72, 20.492], [8.846, 7.792, 24.162], [8.848, 6.543, 22.577], [3.598, 6.496, 24.533], [5.346, 2.54, 24.161], [5.344, 1.291, 22.575], [0.096, 1.246, 24.528], [1.811, 1.444, 20.425], [7.095, 8.937, 24.586], [9.768, 5.42, 14.824], [5.344, 6.539, 22.578], [5.524, 8.302, 19.359], [8.847, 2.541, 24.161], [1.846, 7.793, 24.165], [3.535, 2.603, 20.646], [5.379, 3.038, 19.0], [0.097, 5.131, 23.062], [5.348, 9.262, 22.769], [3.598, 5.13, 23.06], [7.097, 1.245, 24.532], [3.674, 9.366, 19.33], [7.097, 5.128, 23.06], [1.845, 6.543, 22.58], [1.847, 2.541, 24.157], [7.098, 10.379, 23.058], [3.596, 3.687, 24.585], [7.001, 0.1, 20.826], [6.636, 5.599, 14.953], [0.922, 10.013, 14.454], [1.72, 6.307, 16.71], [3.525, 7.938, 20.804], [7.038, 4.281, 17.211], [2.785, 8.773, 11.086], [4.071, 6.543, 15.497], [7.62, 1.153, 15.398], [7.859, 3.49, 15.141], [1.73, 2.707, 16.388], [0.405, 4.392, 17.187], [4.945, 0.966, 14.573], [6.861, 3.796, 12.906], [4.724, 4.623, 13.621], [8.376, 7.298, 15.481], [-0.034, 2.883, 14.759], [8.406, 7.939, 10.543], [5.183, 5.564, 18.827], [2.694, 1.048, 15.318], [4.547, 9.129, 14.61], [-0.016, 9.385, 18.562]]}, "run_times": ["melt and quench of 2 cells with the learned potential PET-MAD, 64 runs (166 atoms): 2,621 to 6,286 s each on 4 vCPUs (AMD EPYC, Intel Xeon).", "r²SCAN relaxation, 128 runs (166 atoms): 142 to 2,035 s each on 16 vCPUs (AMD EPYC, Intel Xeon).", "HSE06 single point, 4 runs (166 atoms): 445 to 639 s each on 16 vCPUs (AMD EPYC)."]}